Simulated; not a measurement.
{"formula": "La4ZnGa2", "space_group": "R-3m", "property": "plasma frequency and Fermi velocity", "method": {"name": "r²SCAN", "program": "The DFT code and BoltzTraP2 26.3.1", "known_error": "In our tests on 28 metals, its plasma frequencies missed the measured ones by 13% in the median and were mostly too high, most of all in the magnets Fe and FeSn, at 1.7 and 2.6 times the measured."}, "notes": ["BoltzTraP2 interpolated the bands from 132 irreducible k-points. The sums over the Fermi surface are at 300 K, without spin–orbit coupling. The plasma frequency is Drude's, unscreened. All electrons are taken to have one mean free path λ, which isn't calculated. Correlations that make electrons heavier are left out."], "values": {"plasma_frequency_eV": 2.48, "rms_fermi_velocity_1e5_m_per_s": 2.74, "resistivity_times_mean_free_path_1e-16_ohm_m2": 23.3, "lowest_plasma_frequency_eV": 2.47, "highest_plasma_frequency_eV": 2.5, "resistivity_times_mean_free_path_along_best_axis_1e-16_ohm_m2": 23.1, "resistivity_times_mean_free_path_along_worst_axis_1e-16_ohm_m2": 23.6}, "structure": {"cell": {"a": 5.281, "c": 25.559}, "sites": [["La", "6c", 0, 0, 0.1273], ["La", "6c", 0, 0, 0.3784], ["Zn", "3a", 0, 0, 0], ["Ga", "6c", 0, 0, 0.2513]], "relaxed_in": "r²SCAN", "starting_structure": "a calculated one from the Alexandria database"}, "ground_state": {"method": "r²SCAN", "program": "dft", "energy_above_hull_meV_per_atom": 66, "magnetic_order": "none"}, "notes_on_the_results": {"notes": ["The plasma frequency is 2.47 eV in the ab plane and 2.50 along c, with a root mean square of 2.48. On their own k-mesh, these sums have 0.92 states per eV and atom at the Fermi level.", "The resistivity times λ is 23.1 × 10⁻¹⁶ Ω m² in the ab plane and 23.6 along c, with a harmonic mean of 23.3."]}, "run_times": {"this_property": ["r²SCAN single point with band energies (7 atoms, 256 k-points, bands at 48 k-points): 18 s on 4 vCPUs (AMD EPYC).", "r²SCAN single point with band energies, 2 runs (7 atoms, 256 k-points): 10 s (bands at 132 k-points) and 14 s (bands at 320 k-points) on 16 vCPUs (AMD EPYC).", "BoltzTraP2, band interpolation and Boltzmann transport, 2 runs (7 atoms, 6 bands): 3 s (48 irreducible k-points) and 3 s (132 irreducible k-points) on 4 vCPUs (AMD EPYC).", "Together these used 8.0 vCPU-minutes."]}}